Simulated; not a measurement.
{"formula": "Y2Pd4ZnGe3", "space_group": "P-4m2", "property": "electric field gradients and quadrupole couplings", "method": {"name": "r²SCAN", "program": "our DFT code", "known_error": "In our tests on 74 crystals, 83 quadrupole couplings of various elements lay typically 10% from the measured ones, and within 25% four times in five, though small ones can be far off."}, "notes": ["The gradients are for atoms at rest. Vzz is the tensor's principal value of largest size. A coupling is the size of eQVzz/h, for the isotope's tabulated quadrupole moment Q (Stone, IAEA, INDC(NDS)-0833, 2021). A site's number counts its element's sites in the structure's order."], "caution": "Some of these results are doubtful; see the notes after them.", "values": {"sites": {"Y": {"Vzz_1e21_V_per_m2": 2.4, "asymmetry": 0.66}, "Pd1": {"Vzz_1e21_V_per_m2": 0.95, "asymmetry": 0.0, "isotope": "105Pd", "quadrupole_coupling_size_MHz": 15.2, "highest_NQR_line_MHz": 4.57}, "Pd2": {"Vzz_1e21_V_per_m2": 1.58, "asymmetry": 0.0, "isotope": "105Pd", "quadrupole_coupling_size_MHz": 25.2, "highest_NQR_line_MHz": 7.56}, "Pd3": {"Vzz_1e21_V_per_m2": -4.39, "asymmetry": 0.97, "isotope": "105Pd", "quadrupole_coupling_size_MHz": 70.0, "highest_NQR_line_MHz": 18.6}, "Zn": {"Vzz_1e21_V_per_m2": -1.09, "asymmetry": 0.0, "Vzz_axis": "along c", "isotope": "67Zn", "quadrupole_coupling_size_MHz": 3.21, "highest_NQR_line_MHz": 0.964}, "Ge1": {"Vzz_1e21_V_per_m2": -1.42, "asymmetry": 0.0, "isotope": "73Ge", "quadrupole_coupling_size_MHz": 6.75, "highest_NQR_line_MHz": 1.12}, "Ge2": {"Vzz_1e21_V_per_m2": 1.35, "asymmetry": 0.88, "isotope": "73Ge", "quadrupole_coupling_size_MHz": 6.41, "highest_NQR_line_MHz": 0.998}}}, "structure": {"cell": {"a": 4.195, "c": 10.315}, "sites": [["Y", "2g", 0, 0.5, 0.2506], ["Pd", "1a", 0, 0, 0], ["Pd", "1b", 0.5, 0.5, 0], ["Pd", "2g", 0, 0.5, 0.6328], ["Zn", "1c", 0.5, 0.5, 0.5], ["Ge", "1d", 0, 0, 0.5], ["Ge", "2g", 0, 0.5, 0.8656]], "relaxed_in": "r²SCAN", "starting_structure": "a calculated one from the Alexandria database"}, "ground_state": {"method": "r²SCAN", "program": "our DFT code", "energy_above_hull_meV_per_atom": 50, "magnetic_order": "none"}, "notes_on_the_results": {"notes": ["The gradient at Pd1, Pd2 and Pd3 is what is left of large parts that cancel. In our repeats of gradients over 0.3 × 10²¹ V/m² that passed our other checks, our DFT code's and VASP's sizes differed by over a quarter at 3 of 36 sites of Pd and 12 of 55 of Pt.", "At Y, Pd1, Pd2, Pd3, Ge1 and Ge2, a coarser mesh of k-points may change the gradient by up to a quarter, or by 0.04 × 10²¹ V/m² where it is small.", "Where the asymmetry is near 1, Vzz's sign and axis say little."]}, "run_times": {"this_property": ["Our DFT code, r²SCAN single point with electric field gradients (10 atoms, 2,250 k-points): 37 s on 16 vCPUs (AMD EPYC).", "Our DFT code, r²SCAN single point with electric field gradients (10 atoms, 1,024 k-points): 59 s on 4 vCPUs (AMD EPYC).", "Together these used 14 vCPU-minutes."]}}